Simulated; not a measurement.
{"step": "AlH(Me-amd)* → AlH* + Me-amd*", "abbreviations": {"Me-amd": "N,N'-dimethylacetamidinate, C4H9N2"}, "face": "RhAl(110)", "about": "Part of a network of reactions for the thermal atomic layer deposition of RhAl on itself. The slab was cut from the crystal at rev-vdW-DF2's lattice (a = 2.990 Å), and is 6.4 Å thick, with its lowest 50% of atoms held and Al and Rh outermost. In rev-vdW-DF2 it had the lowest surface energy of 8 endings of 5 low-index faces that aren't polar, each in its smallest cell, at chemical potentials midway between those of the film's equilibria with its two neighbouring solids. In rev-vdW-DF2's tests of this slab with Cl, CO and an adatom, a finer k-mesh than the energies' moved an energy of adsorption by up to 0.04 eV (2.3%), a wider cell (where the site was the same) by 0.009 eV (0.5%), and more held layers by 0.06 eV (3.7%), where the percentages are of those energies' mean size.", "method": "Plane-wave PAW DFT in our DFT code. rev-vdW-DF2 made the structures and vibrations, from starts that learned potentials proposed, and r²SCAN+rVV10, optB88-vdW and RPBE are single points on those structures. optB88-vdW is close kin to rev-vdW-DF2, so their agreement shows little, and RPBE has no dispersion, so it binds large fragments too weakly. A star marks what is adsorbed. Each fragment is alone in its cell on a clean face, where a film that grows is crowded and rough. Energies are electronic, with no zero-point energy unless they say so. The slab is Al32Rh32, with its lowest 32 atoms held, in a cell of 1.01 nm² by 25 Å, with a dipole correction. Its k-mesh is 2×2 shifted for structures and 3×3 for energies, which are extrapolated from a Gaussian smearing of 0.2 eV. Each energy had a search for lower electronic states. rev-vdW-DF2's also tested for a magnet, and the other methods have spin only where it found one. Wavenumbers are with the slab held still, so by the reduced mass the stretch of a bond to one of its atoms is too low, by up to about half where that atom is much the lighter. Reactants and products are each at their lowest found, and apart, from runs that aren't among those timed here. Atoms count as bonded within 1.22 times the sum of their covalent radii plus 0.1 Å, and hollows of different stacking aren't told apart.", "search": "The learned potential PET-MAD began 32 scans, and refined the lowest, which it also tried at 24 other places. Another learned potential climbed from 32 copies of the lowest tops. DFT tried 2 of the lowest paths, and a lower one may exist. Moves between sites and conformers are taken to be faster than the step. One calculator jumped between all these structures, which is the likely cause of any warning on its trajectory's energy.", "known_errors": ["Against 15 barriers of small molecules on Ru, Rh, Ir and NiAl, derived from measurements (three are those of functionals that match molecular beams, one of them RPBE), the mean absolute error was 0.41 eV (46% of the mean size) in rev-vdW-DF2, 0.50 (55%) in r²SCAN+rVV10, 0.35 (39%) in optB88-vdW and 0.16 (18%) in RPBE. On average rev-vdW-DF2 put the 7 from the gas 0.56 eV (77%) too low, the 5 splittings on the surface 0.29 eV (31%) too low and the 3 recombinations 0.28 eV (22%) too high. In rev-vdW-DF2, 29 differences between them of over 0.2 eV (0.87 on average) were 58% off, and 86% had the right sign. So rev-vdW-DF2 missed our pass mark (0.2 eV and 25%, with differences under 50% off and 85% right in sign). RPBE met it. Trends between faces are barely tested. No measured case had a halogen, a precursor or a large ligand, or was on Mo or a silicide.", "In all 26 whole reactions that were checked against tabulated enthalpies (of metal halides, carbonyls and RuO₄), all four methods put the way from the gaseous precursor to the film too far uphill, by a mean 1.6 to 1.9 eV a molecule (47% to 57% of the mean size). Their spread doesn't show this error, and how it's shared among the steps is unknown.", "A random 162 steps were searched again on PET-MAD alone, about three times as hard and from another seed. In rev-vdW-DF2 its top was over 0.1 eV lower (about 14% of a typical barrier) in 24, and that much higher in 11. Only 10 of the lower ones were converged saddles that lead to the products, and those were at most 0.5 eV lower.", "As a test of the program alone, VASP made r²SCAN+rVV10 single points on the same structures for 1099 steps of smaller fragments without spin. Its barriers differed from our DFT code's by a mean 0.004 eV (0.6% of their mean size), and by at most 0.03."], "outcome": "The top is a saddle that was converged on DFT's forces, with a negative curvature along its mode. DFT relaxations from its two sides gave the structures before and after it. Those could stop at 0.05 eV/Å, so either may be a shelf and no true minimum. It's the highest point of a path of several stages, not all of which DFT followed.", "top_above_the_reactants_eV": {"rev-vdW-DF2": 2.01, "r²SCAN+rVV10": 2.25, "optB88-vdW": 2.02, "RPBE": 2.73, "range": "0.72 eV, 32% of their mean size (0.24 eV without RPBE)"}, "reaction_energy_eV": {"rev-vdW-DF2": 0.96, "r²SCAN+rVV10": 1.08, "optB88-vdW": 0.93, "RPBE": 1.52, "range": "0.59 eV, 53% of their mean size (0.15 eV without RPBE)", "signs": "agree"}, "rates": {"about": "By transition-state theory, at kT/h over the highest in free energy of the top and the two sides, with no tunnelling, diffusion or count of equivalent paths. Where two fragments meet, a constant is per site, and is to be multiplied by both coverages. The adsorbate's atoms vibrate harmonically on a rigid slab, with imaginary modes and those under 50 cm⁻¹ raised to that, which understates the entropy of what is loosely bound.", "°C": [200, 300, 400], "forward": {"rev-vdW-DF2_zero_point_change_to_the_top_eV": 0.0, "rev-vdW-DF2_prefactor_over_the_top_at_300_°C_per_s": "3.2e+10", "log10_rate_constant_per_s": {"rev-vdW-DF2": [-10.9, -7.2, -4.6], "r²SCAN+rVV10": [-13.4, -9.3, -6.4], "optB88-vdW": [-11.0, -7.3, -4.7], "RPBE": [-18.6, -13.5, -10.0], "range": [7.7, 6.3, 5.4], "range_without_RPBE": [2.5, 2.1, 1.8]}}, "backward": {"rev-vdW-DF2_zero_point_change_to_the_top_eV": 0.0, "rev-vdW-DF2_prefactor_over_the_top_at_300_°C_per_s": "1.1e+12", "log10_rate_constant_per_s": {"rev-vdW-DF2": [0.9, 2.9, 4.2], "r²SCAN+rVV10": [-0.4, 1.8, 3.3], "optB88-vdW": [0.4, 2.5, 3.9], "RPBE": [-0.9, 1.4, 3.0], "range": [1.8, 1.5, 1.2], "range_without_RPBE": [1.3, 1.1, 0.9]}}}, "in_rev-vdW-DF2": {"apart": {"AlH(Me-amd)*": "Al to 2 Al and 2 Rh; H to 1 Rh", "AlH*": "Al to 2 Al and 2 Rh", "Me-amd*": "N to 1 Al; N to 1 Rh"}, "along_the_path": {"before": {"eV_against_the_top_on_the_structures_mesh": -0.15, "parting_Al1–N6_Å": 1.94, "bonded": "Al to 2 Al and 2 Rh; N to 1 Al; N to 1 Rh; H to 1 Rh"}, "top": {"eV_against_the_top_on_the_structures_mesh": 0.0, "parting_Al1–N6_Å": 2.32, "bonded": "Al to 2 Al and 2 Rh; N to 1 Al; N to 1 Rh; H to 1 Rh"}, "after": {"eV_against_the_top_on_the_structures_mesh": -0.56, "parting_Al1–N6_Å": 3.96, "bonded": "Al to 2 Al and 2 Rh; N to 1 Al; N to 1 Rh; H to 1 Rh"}}, "at_the_top": {"bonds_to_the_slab_Å": {"Al1–Rh(s)": [2.4, 2.79], "Al1–Al(s)": [2.63, 3.17], "N6–Al(s)": [2.04], "N12–Rh(s)": [2.21], "H17–Rh(s)": [1.68]}, "own_bonds_Å": {"Al1–N6": 2.32, "C2–N6": 1.49, "N6–C7": 1.4, "C7–C8": 1.51, "C7–N12": 1.31, "N12–C13": 1.47, "Al1–H17": 1.91}, "bader_charge_e": -0.14, "bader_charges_e": {"Al1": 1.02, "C2": 0.28, "N6": -1.38, "C7": 0.96, "C8": 0.01, "N12": -1.08, "C13": 0.3}, "work_function_eV": {"clean": 5.05, "with_it": 3.59}, "d_band_centre_of_the_bonded_atoms_when_clean_eV": -1.61, "largest_move_of_a_slab_atom_Å": 0.3, "wavenumbers_cm-1": "91i 59 81 97 122 149 157 185 188 208 219 240 264 328 363 450 523 543 575 604 686 786 937 997 1007 1078 1084 1096 1100 1127 1253 1348 1377 1398 1411 1418 1428 1434 1445 1467 1533 1542 2899 2906 2951 2963 2967 2979 3001 3018 3045", "structure_Å": "Al1 0.00 0.00 1.85; C2 -2.90 -0.07 3.07; H3 -3.87 -0.54 3.32; H4 -2.41 0.28 3.99; H5 -3.11 0.80 2.43; N6 -2.05 -1.00 2.28; C7 -1.87 -2.25 2.88; C8 -1.67 -2.27 4.38; H9 -2.61 -2.51 4.91; H10 -0.92 -3.01 4.67; H11 -1.34 -1.29 4.73; N12 -1.81 -3.35 2.16; C13 -1.70 -4.63 2.88; H14 -0.65 -4.97 2.90; H15 -2.28 -5.38 2.33; H16 -2.09 -4.58 3.91; H17 0.39 -1.80 1.36; Al(s) -2.54 -1.08 0.29; Al(s) -0.93 1.41 -0.17; Rh(s) 1.65 1.22 -0.03; Rh(s) 0.08 -1.25 -0.20; Rh(s) -1.72 -3.56 -0.03"}}, "run_times": ["a search for a fragment's poses with the learned potential PET-MAD (81 atoms): 519 s on 16 vCPUs (Intel Xeon).", "a search for a step's saddles with the learned potential PET-MAD (81 atoms): 1,462 s on 16 vCPUs (AMD EPYC).", "rev-vdW-DF2 search for a saddle and its ends in our DFT code, with the learned potential PET-MAD choosing the steps (81 atoms): 838 s on 16 vCPUs (Intel Xeon).", "rev-vdW-DF2 relaxation of a slab in our DFT code (64 atoms): 21 s on 16 vCPUs (AMD EPYC).", "rev-vdW-DF2 single point on a slab in our DFT code, with a search for lower electronic states, 3 runs (64 to 81 atoms): 12 to 466 s each on 16 vCPUs (AMD EPYC, Intel Xeon).", "r²SCAN+rVV10 single point on a slab in our DFT code, with a search for lower electronic states, 2 runs (64 to 81 atoms): 72 to 141 s each on 16 vCPUs (AMD EPYC).", "optB88-vdW single point on a slab in our DFT code, with a search for lower electronic states, 2 runs (64 to 81 atoms): 21 to 33 s each on 16 vCPUs (AMD EPYC).", "RPBE single point on a slab in our DFT code, with a search for lower electronic states, 2 runs (64 to 81 atoms): 18 to 58 s each on 16 vCPUs (AMD EPYC, Intel Xeon).", "searches for saddles and their ends with a learned potential, and not DFT (81 atoms): 12 s on one shared H100.", "rev-vdW-DF2 force constants of an adsorbate by finite differences in our DFT code, 3 runs (81 atoms): 307 to 1,076 s each on 16 vCPUs (AMD EPYC, Intel Xeon)."]}